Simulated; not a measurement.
{"formula": "ScAlSe3", "space_group": "Pnma", "property": "spin–orbit splittings at the band edges", "method": {"name": "r²SCAN with spin–orbit coupling", "program": "dft", "known_error": "In our tests on 11 semiconductors with no atom heavier than tellurium, r²SCAN's split-off energies were typically 5% under the measured ones (in Carrier and Wei, arXiv:cond-mat/0403409), while its gaps are usually too narrow, and its spin splittings have had only one test against measurement (Sakano et al., arXiv:1205.3005)."}, "notes": ["The bands, and so the gap, were made self-consistent with spin–orbit coupling, with no atom moved.", "The crystal has an inversion, which with time reversal keeps every level twofold, so no band's spins are split.", "Coordinates of k are in the reciprocal axes of the conventional cell.", "The remaining notes are on the crystal's structure and ground state.", "The gap in r²SCAN+rVV10 is typically 20 to 30% too narrow, by our tests."], "values": {"r²SCAN_gap_without_the_coupling_eV": 2.03, "r²SCAN_gap_with_the_coupling_eV": 1.95, "valence_top_at": "Γ", "conduction_bottom_at": "near k = (0, 0.48, 0)", "valence_spin_splitting_meV": 0, "valence_spin_splitting_coefficient_α_eV_Å": 0, "conduction_spin_splitting_meV": 0, "conduction_spin_splitting_coefficient_α_eV_Å": 0}, "structure": {"cell": {"a": 10.479, "b": 3.844, "c": 12.777}, "sites": [["Sc", "4c", 0.1006, 0.25, 0.1159], ["Al", "4c", 0.2741, 0.25, 0.7989], ["Se", "4c", 0.0847, 0.25, 0.9016], ["Se", "4c", 0.0922, 0.25, 0.3306], ["Se", "4c", 0.2252, 0.25, 0.6172]], "relaxed_in": "r²SCAN+rVV10", "starting_structure": "a guess, made by putting other elements into another crystal's structure, and relaxing or resizing it with learned potentials"}, "ground_state": {"method": "r²SCAN+rVV10", "program": "dft", "energy_above_hull_meV_per_atom": 0, "magnetic_order": "none"}, "notes_on_the_results": {"notes": ["Without the coupling, neither edge is a threefold level that lies clear of the other bands, so no split-off energy is given.", "The remaining notes are on the crystal's structure and ground state.", "An estimate puts this formula's other structure higher. It rests on a stored DFT result in the DFT code's r²SCAN, shifted by a fit to the scale of the DFT code's r²SCAN+rVV10. Only the shift depends on a structure that a learned potential relaxed."]}, "run_times": {"this_property": ["r²SCAN single point, 2 runs (20 atoms): 11 s (20 k-points) and 66 s (84 k-points) on 4 vCPUs.", "r²SCAN single point with band energies (20 atoms, 20 k-points, bands at 52 k-points): 15 s on 16 vCPUs (AMD EPYC).", "r²SCAN single point with band energies (20 atoms, 20 k-points, bands at 15 k-points): 24 s on 4 vCPUs (AMD EPYC).", "r²SCAN+SOC single point with band energies (20 atoms, 20 k-points, with a search for the band edges over many further k-points): 26 s on 16 vCPUs (AMD EPYC).", "Together these used 18 vCPU-minutes."]}}